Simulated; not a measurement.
{"formula": "Cu(BF4)F", "space_group": "C2/c", "property": "orbital make-up of the electronic states", "method": {"name": "r²SCAN+U (U = 3 eV on Cu), with Löwdin's projections of the states", "program": "our DFT code", "known_error": "In our tests on eleven compounds of Cr to Ni, VASP's U, which acts on other orbitals than our DFT code's, gave the d states 1 to 9 points more of the valence edge, in one made the lowest empty state another band's, and moved the d states' centre up by up to 0.4 eV and the anion's p down by up to 0.6 in the five where those were compared, while another choice of orbitals often changes a share by 10 to 60% of itself."}, "notes": ["Our DFT code projects the states on free atoms' orbitals, made orthogonal by Löwdin's method, and our own script averages over energy, so counts and shares are approximate.", "A shell's centre is the mean energy of the middle 80% of its filled states, over all its element's atoms, and its marks are the means around their 10% and 90% points. Its count includes its share of the bonds, so a formally empty shell has one too.", "What a shell has below the lowest energy that is counted, as in the 2s bands of N, O and F, is left out, so its count can be short.", "Energies are from the valence-band top, and states are counted down to −12 eV. A shell may have gaps between its marks, so its centre is a mean and needn't be a level. Weight in a distant band can pull a mark far out, and the centre too.", "The U lowers the filled states of the shell that it acts on and raises the empty ones, so these figures depend on its size.", "The shares of the highest filled and the lowest empty state are means over any states that are degenerate with them. Those within 0.3 eV can differ, since a flatter band nearby can outweigh that state.", "The rest of the states lies in shells that aren't named, such as most elements' outer s, or in no orbital, as between the atoms. Most metals' empty p shells aren't projected on, so their neighbours' counts and shares take in part of that weight.", "The remaining notes are on the crystal's structure and ground state.", "In our tests on five chlorides and bromides, the gap in r²SCAN with a U was up to 1.5 eV too narrow. We have tested no fluoride, whose gap may be several eV too narrow.", "r²SCAN+U can choose the wrong magnetic order, or give one to a crystal that really has none."], "caution": "The crystal's structure or ground state is in some doubt; see the notes after the results.", "structure": {"cell": {"a": 6.851, "b": 8.025, "c": 6.832, "beta": 115.12}, "sites": [["Cu", "4a", 0, 0, 0], ["B", "4e", 0, 0.3356, 0.25], ["F", "4e", 0, 0.9122, 0.25], ["F", "8f", 0.0909, 0.2331, 0.1426], ["F", "8f", 0.1609, 0.4345, 0.4006]], "relaxed_in": "r²SCAN+U (U = 3 eV on Cu)", "starting_structure": "a calculated one from the Alexandria database"}, "values": {"filled_shells": {"Cu 3d": {"electrons_per_atom": 9.1, "centre_eV": -2.26, "lower_mark_eV": -4.7, "upper_mark_eV": -0.4}, "B 2p": {"electrons_per_atom": 0.8, "centre_eV": -5.48, "lower_mark_eV": -6.0, "upper_mark_eV": -3.4}, "F 2p": {"electrons_per_atom": 5.6, "centre_eV": -3.0, "lower_mark_eV": -6.1, "upper_mark_eV": -1.0}}, "shares_within_0.3_eV_of_the_valence_band_top_percent": {"Cu 3d": 61, "F 2p": 37, "the rest": 2}, "shares_within_0.3_eV_of_the_conduction_band_bottom_percent": {"Cu 3d": 79, "F 2p": 15, "the rest": 5}, "shares_of_the_highest_filled_state_percent": {"Cu 3d": 63, "F 2p": 35, "the rest": 2}, "shares_of_the_lowest_empty_state_percent": {"Cu 3d": 80, "F 2p": 14, "the rest": 6}}, "ground_state": {"method": "r²SCAN+U", "program": "our DFT code", "energy_above_hull_meV_per_atom": 0, "magnetic_order": "antiferromagnetic"}, "notes_on_the_results": {"notes": ["The remaining notes are on the crystal's structure and ground state.", "Learned potentials relaxed some other structures of this formula and put them higher, and DFT didn't calculate them, so one may still be lower.", "The electrons with a U may settle in several states, and this is the lowest that a search found in this cell."]}, "run_times": {"this_property": ["Our DFT code, r²SCAN+U single point with density of states (14 atoms, 100 k-points, 1,296-point k-mesh for the density of states, spin-polarised): 60 s on 16 vCPUs (AMD EPYC)."]}}